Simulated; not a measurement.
{"formula": "BaTi4O9", "space_group": "Pmmn", "property": "point defect", "of": {"defect": "interstitial H"}, "method": {"name": "HSE06 supercell at one k-point, with the atoms relaxed from where r²SCAN left them after a search in PBEsol, and corrected for its size, with r²SCAN's changes of energy in a larger supercell of 224 atoms", "program": "VASP 6.6.1, with our DFT code for the band gap and the permittivities, and pydefect 0.10.1 for the correction", "known_error": "This sort of defect wasn't checked systematically, but donors' levels deeper than 0.1 eV were 0.3 eV from measured ones on average, and anion vacancies' 0.5 eV; those tests had no larger supercell and no relaxation in the hybrid."}, "notes": ["Charges from +1 to −1 were calculated, in a supercell of 112 atoms whose images lie 9.9 Å apart. There, at one mean-value k-point, away from Γ, VASP relaxed 25 defect structures with PBEsol, and then, with r²SCAN, the best at each charge that the defect held. A relaxation stops, often at its first step in the second functional, once it is predicted to gain under 4 meV more in the first or 8 meV in the second, and that gain is counted. One that runs out of steps may have up to 50 meV left. The size correction (after Kumagai and Oba) uses a static permittivity of 37 to 57 by axis.", "Only its likeliest places were calculated, so a lower one may have been missed. Only the nearest neighbours are listed, so longer bonds may be left out.", "The remaining notes are on the crystal's structure and ground state.", "In a wide-gap oxide of Ti, V, Nb, Ta, Mo or W, the gap in r²SCAN is typically 0 to 15% below the measured edge of absorption, by our tests."], "caution": "Some of these results are doubtful; see the notes after them.", "values": {"host_band_gap_eV": 4.44, "stable_charges": [1, 0, -1], "transition_levels": [{"charges": "+1/0", "above_valence_band_eV": 3.86, "below_conduction_band_eV": 0.58}, {"charges": "0/-1", "above_valence_band_eV": 4.34, "below_conduction_band_eV": 0.1}], "capture_of_a_carrier": {"charge_before": 0, "captures": "hole", "zero_phonon_line_eV": 3.86, "relaxation_energy_eV": 0.97, "mean_phonon_energy_meV": 90, "huang_rhys_factor": 10.7, "classical_barrier_to_nonradiative_capture_eV": 2.17, "emission_peak_if_radiative_eV": 2.9, "emission_width_at_300_K_eV": 0.72}}, "structure": {"origin_choice": 2, "cell": {"a": 3.786, "b": 14.571, "c": 6.323}, "sites": [["Ba", "2a", 0.25, 0.25, 0.2118], ["Ti", "4e", 0.25, 0.538, 0.695], ["Ti", "4e", 0.25, 0.6284, 0.248], ["O", "2b", 0.25, 0.75, 0.1604], ["O", "4e", 0.25, 0.0104, 0.3485], ["O", "4e", 0.25, 0.0994, 0.7593], ["O", "4e", 0.25, 0.5956, 0.938], ["O", "4e", 0.25, 0.6511, 0.5431]], "relaxed_in": "r²SCAN", "starting_structure": "a calculated one from the Materials Project"}, "ground_state": {"method": "r²SCAN", "program": "our DFT code", "energy_above_hull_meV_per_atom": 9, "magnetic_order": "none"}, "notes_on_the_results": {"notes": ["VASP then relaxed the perfect cell and four of the defect's structures in HSE06, on the same lattice. The perfect cell's atoms moved by up to 0.04 Å, which gained 0.12 eV, and the defect's structures were given the same moves beforehand. The valence-band top is the perfect cell's highest level, moved by r²SCAN's step from its k-point to the true top. The gap of 4.44 eV is HSE06's by our DFT code on r²SCAN's structure, plus the 0.01 eV by which relaxing widened it at the cell's k-point.", "With r²SCAN, VASP also relaxed the states that are stable or nearly so in a larger supercell, of 224 atoms whose images lie 14.7 Å apart, and corrected them likewise. That changed their energies by 0.00 eV at +1, +0.01 eV at 0 and +0.04 eV at −1. HSE06 wasn't run in that cell, and its energies at those charges are given the same changes.", "As the Fermi level rises through the gap, the defect's charge goes from +1 to 0, then −1. (+1/0) lies 3.86 eV above the valence-band top and 0.58 eV below the conduction-band bottom. (0/−1) lies 4.34 eV above the valence-band top and 0.10 eV below the conduction-band bottom.", "Counting from the valence-band top, the study from r²SCAN's energies, in HSE06's gap of 4.43 eV on r²SCAN's structure, has (+1/0) at 3.86 eV; (0/−1) at 4.00 eV. That study's energy at a charge of 0 isn't plain r²SCAN's, whose self-interaction tends to spread a carrier. The trapped electron's energy is taken from its orbital, as calculated in the same structure without that carrier.", "At a charge of +1, it has 1 O at 0.98 Å. At a charge of 0, with one unpaired electron and 89% of the atoms' spin on one Ti, it has 1 O at 0.97 Å. At a charge of −1, it has 2 Ti at 1.91 Å and 1 O at 2.12 Å, and one O atom has moved 1.0 Å away from it.", "The defect's own relaxation in HSE06 gained 0.04 eV at +1, 0.04 eV at 0 and 0.04 eV at −1. With self-interaction taken out, the study in r²SCAN traps an electron 0.57 eV from the conduction-band bottom, at a charge of 0. Methods can differ by half an eV or more on such a carrier, even on one structure.", "From H₂ gas at 1000 K and 1 bar, whatever else that would form, H⁺ costs −2.44 eV with the Fermi level at the valence-band top.", "At a charge of 0 the defect can capture a hole from the valence-band top, which frees 3.86 eV. The atoms then move, by 2.5 amu^½ Å in mass-weighted distance, and give 0.97 eV to phonons, so the emission peaks at 2.90 eV. Of that relaxation, 0.30 eV is the correction for the cell's size, mostly for the ions' polarisation beyond it. The motion and its forces are only those within the cell. By the forces that set off that motion, the phonons' mean energy is 90 meV, and so the Huang–Rhys factor is 11. That makes the band 0.69 eV wide at half its height in the cold, and 0.72 eV at 300 K. The two states' parabolas cross 2.2 eV up, which is the classical barrier to capture without light. Any error in HSE06's gap passes into these energies. Stiff modes rule the phonons' mean energy, so the Huang–Rhys factor is a lower bound. In our one test, HSE06 put the emission of C in GaN 0.6 eV too low.", "The level (0/−1) lies so near the conduction-band bottom that the charge −1 may not be stable. In such a compound of Ti, HSE06's gap may be too wide as well as too narrow, and the levels' depths err with it."]}, "run_times": {"this_property": ["Our DFT code, r²SCAN single point (28 atoms, 24 k-points): 21 s on 4 vCPUs (AMD EPYC).", "Our DFT code, HSE06 single point with band energies (28 atoms, 18 k-points, bands at 8 k-points): 3.5 min on 16 vCPUs (AMD EPYC).", "Our DFT code, r²SCAN single point with band energies (28 atoms, 64 k-points, bands at 4 k-points): 36 s on 4 vCPUs (AMD EPYC).", "Our DFT code, r²SCAN DFPT Γ-point phonons, permittivity and Born charges with their ground state (28 atoms, 24 k-points, further k-points of its own for the field's response): 1.8 min on 16 vCPUs (Intel Xeon).", "pydefect, finite-size charge corrections, 37 runs: 2 to 9 s each on 4 vCPUs, summing to 2.0 min.", "Its runs, timed or not, include those on the perfect crystal, and the semilocal search for the defect's structures."]}}